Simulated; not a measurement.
{"material": "amorphous Hf₃₆Nb₂₉Y₂₉Si₆ oxide", "nominal_atomic_percent": {"Hf": 12.0, "Nb": 9.67, "O": 66.67, "Si": 2.0, "Y": 9.67}, "how_its_cells_were_made": "The learned potential PET-MAD-S 1.6 cooled 6 melts of about 100 atoms (starting temperature 4300 to 4500 K) at 95 to 99 K/ps, with its pressure corrected to DFT's, to 45% of their starting temperature, and then to 300 K in a few ps. VASP, in r²SCAN+rVV10 without spin, then relaxed each glass's atoms and volume at 0 K. Springs kept the hot anions from pairing. So fast a quench leaves more disorder than a real glass has, and the composition may really crystallise or unmix.", "cell": "Number 1 of 6. One cell's values scatter about the glass's.", "atoms_in_the_cell": {"Hf": 12, "Nb": 10, "O": 68, "Si": 2, "Y": 10}, "structure": {"method": "A learned potential's quench, last relaxed in r²SCAN+rVV10 by our DFT code.", "cubic_cell_side_angstrom": 11.011, "positions_angstrom": {"Hf": [[5.07, 10.86, 1.82], [6.98, 6.46, 3.87], [6.06, 7.74, 7.43], [7.45, 9.52, 3.84], [9.34, 7.88, 9.25], [6.07, 1.62, 10.06], [1.44, 7.38, 7.43], [3.99, 6.21, 5.19], [6.38, 8.65, 0.17], [3.94, 2.87, 7.96], [8.08, 3.19, 3.9], [8.88, 4.07, 9.43]], "Nb": [[4.28, 9.32, 5.07], [8.28, 6.19, 1.06], [0.73, 10.58, 9.86], [0.9, 5.21, 4.54], [1.28, 0.47, 1.82], [3.4, 3.06, 4.82], [0.13, 3.29, 1.47], [1.58, 4.36, 9.36], [2.11, 7.8, 10.49], [6.69, 4.53, 6.65]], "O": [[0.2, 8.62, 9.81], [2.41, 9.78, 10.53], [9.36, 2.26, 8.4], [6.61, 6.6, 0.03], [1.9, 2.8, 8.14], [5.16, 10.65, 3.93], [9.92, 10.77, 9.05], [3.35, 4.77, 8.71], [2.05, 6.06, 6.06], [8.32, 8.95, 10.67], [3.32, 7.98, 4.08], [0.05, 10.18, 0.89], [7.33, 0.56, 8.27], [1.73, 7.63, 1.35], [7.88, 10.86, 5.22], [8.94, 6.08, 10.07], [2.81, 10.37, 5.77], [5.12, 5.93, 3.49], [5.51, 10.59, 10.65], [10.73, 4.82, 5.9], [9.87, 6.96, 1.45], [0.11, 6.86, 4.25], [6.67, 2.93, 5.27], [3.75, 7.05, 10.7], [9.35, 9.82, 3.06], [10.95, 4.4, 2.92], [10.54, 7.03, 7.8], [8.01, 5.06, 5.0], [4.13, 7.76, 6.48], [1.72, 10.83, 8.17], [4.44, 2.92, 10.03], [0.34, 0.61, 6.1], [7.0, 10.13, 1.86], [0.92, 10.56, 3.37], [7.08, 3.63, 10.1], [1.56, 3.92, 0.18], [4.72, 1.03, 8.48], [0.76, 8.99, 6.47], [7.37, 7.54, 2.12], [8.33, 4.76, 7.52], [5.94, 8.3, 4.46], [10.49, 1.55, 2.02], [9.54, 2.56, 5.05], [1.37, 6.29, 9.44], [5.65, 8.41, 9.22], [10.88, 4.27, 8.64], [1.75, 2.37, 2.19], [2.74, 5.04, 3.85], [3.13, 0.32, 1.58], [8.17, 1.5, 2.93], [8.18, 1.19, 10.5], [8.07, 7.87, 7.65], [3.97, 1.81, 6.1], [6.09, 6.24, 5.8], [8.38, 7.82, 4.6], [4.28, 4.33, 6.06], [0.98, 1.17, 10.76], [7.87, 4.92, 2.44], [4.26, 2.54, 3.33], [6.01, 3.08, 7.7], [5.95, 5.79, 8.1], [4.81, 8.82, 1.5], [4.26, 4.9, 1.07], [2.73, 8.28, 8.57], [5.38, 9.81, 6.74], [9.76, 3.81, 0.31], [5.6, 1.66, 1.03], [1.53, 3.14, 5.09]], "Si": [[8.73, 0.87, 8.99], [1.38, 10.49, 6.57]], "Y": [[9.9, 0.54, 4.37], [10.98, 2.79, 6.81], [4.12, 10.02, 8.88], [5.2, 5.16, 10.12], [8.87, 0.07, 1.23], [9.34, 6.58, 6.09], [3.71, 2.91, 1.2], [3.81, 6.84, 1.98], [0.01, 8.42, 2.62], [6.22, 0.92, 6.41]]}}, "density": {"method": "The volume that VASP's r²SCAN+rVV10 gave after the learned potential's quench.", "known_error": "It was 4% from the measured density (root mean square) in 45 oxide glasses and dense films.", "g_per_cm3": 6.35}, "thermal_conductivity": {"method": "Calculated by the harmonic theory of Allen and Feldman, in r²SCAN+rVV10 without spin, by our plane-wave PAW DFT code. That relaxed the cell's atoms again at its volume, to 0.003 eV/Å, and found its force constants by perturbation theory, at 500 eV and Γ. They were interpolated to 4×4×4 wavevectors, with the long-ranged forces of the Born charges. A mode's diffusivity sums its couplings to the others by the heat flux, and we gave that sum's delta function a Gaussian's standard deviation of 1.1 meV, which is four spacings of the lower half of the modes. The modes have Bose–Einstein statistics, and the structure is frozen at every temperature. Anharmonicity, the long free paths of sound waves, any electrons' heat and a film's interfaces are left out.", "known_error": "It usually reads low, and it failed its check on films. For about 55 bulk oxide glasses at room temperature, it gave a median 0.8 of the measured value, and 0.65 to 1.1 for eight in ten. About a quarter of those were measured as diffusivities, which we multiplied by our own heat capacities. For 19 oxide and nitride films the median was 0.8 too, but that range was 0.5 to 1.6, and it predicted the changes between one laboratory's films no better than assuming none. In–Zn and In–Ga–Zn oxides read 0.45 to 0.75, and no oxide of Hf or Zr could be checked. Other temperatures are nearly unchecked, and the cold values can be much lower still, as Si₃N₄'s was at 100 K.", "at_300_k_w_per_m_k": 0.778, "along_x_y_and_z_at_300_k_w_per_m_k": [0.778, 0.776, 0.781], "by_temperature_w_per_m_k": {"100 K": 0.386, "150 K": 0.534, "200 K": 0.642, "250 K": 0.721, "300 K": 0.778, "400 K": 0.851, "500 K": 0.892, "600 K": 0.917}}, "dielectric_response": {"method": "Perturbation theory in r²SCAN+rVV10 by our DFT code, on a shifted 2×2×2 mesh, with the ions' part from the harmonic modes at Γ. One soft mode can dominate that part in a cell.", "known_error": "These weren't themselves checked against measurements. In 356 oxide cells both constants were a median 2% above those of a method in VASP, whose static constant erred by about 25% against measured oxides. That one was 1.6 to 1.8 times too high for five of nine films with much La or Zr, and only 0.4 to 0.6 of the four highest measured constants, those of Nb₂O₅, SrTa₂O₆, LaLuO₃ and a bismuth borate.", "electronic_dielectric_constant": 4.21, "static_dielectric_constant": 17.4, "mean_born_charges_e": {"Hf": 4.95, "Nb": 5.47, "O": -2.38, "Si": 3.81, "Y": 4.04}}, "run_times": ["r²SCAN+rVV10 relaxation, perturbation theory with a field and Allen–Feldman sums in our DFT code (102 atoms): 730 s on 16 vCPUs (AMD EPYC)."]}